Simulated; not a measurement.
{"formula": "Ca3Pd3Sn", "space_group": "Cmcm", "property": "Mössbauer parameters", "of": {"nucleus": "119Sn"}, "method": {"name": "r²SCAN", "program": "dft", "known_error": "In our tests its isomer shifts missed 27 measured ones by 0.12 mm/s on average, and its splittings were typically a quarter off, and too large for tin(II)."}, "notes": ["The parameters are for atoms at rest. Velocities are for the γ ray of 23.87 keV. The splitting has the sign of eQVzz, for the excited level's tabulated quadrupole moment Q of −132 mb (Stone, IAEA, INDC(NDS)-0833, 2021).", "The isomer shift is against CaSnO₃ or SnO₂, from the density at the nucleus by a straight line that is fitted to the measured shifts of 27 sites. How well it ranks similar crystals hasn't been tested.", "Spin–orbit coupling is left out, which can move the gradients at and beside Sn. In our tests it moved some heavy elements' by next to nothing, and Bi's in Bi₂Se₃ by over half."], "structure": {"cell": {"a": 4.363, "b": 10.694, "c": 13.974}, "sites": [["Ca", "4c", 0, 0.0125, 0.25], ["Ca", "8f", 0, 0.2924, 0.1042], ["Pd", "4c", 0, 0.7258, 0.25], ["Pd", "8f", 0, 0.419, 0.5935], ["Sn", "4a", 0, 0, 0]], "relaxed_in": "r²SCAN", "starting_structure": "a calculated one from the Alexandria database"}, "values": {"sites": {"Sn": {"isomer_shift_mm_per_s": 1.79, "quadrupole_splitting_mm_per_s": -0.48, "Vzz_1e21_V_per_m2": 5.74, "asymmetry": 0.13, "Vzz_axis": "at 78° to its shortest bond (to Pd)"}}}, "ground_state": {"method": "r²SCAN", "program": "dft", "energy_above_hull_meV_per_atom": 36, "magnetic_order": "none"}, "notes_on_the_results": {"notes": ["By Löwdin's projections, Sn's valence shell holds 1.43 s and 3.13 p electrons, of which the p orbital along the axis of Vzz holds 1.09 electrons, and the two across it 1.02 each on average. These counts move charge from anions to cations, so they compare only between sites with like neighbours, and to about 0.03 electron. In our tests an imbalance of under 0.2 electron followed the gradient poorly. In a few test crystals an s electron was worth about +3.6 mm/s of shift, and a p electron −0.4."]}, "run_times": {"this_property": ["r²SCAN single point with electric field gradients, 2 runs (14 atoms): 19 s (288 k-points) and 31 s (648 k-points) on 16 vCPUs.", "r²SCAN single point (14 atoms, 288 k-points): 11 s on 16 vCPUs (AMD EPYC).", "Together these used 16 vCPU-minutes."]}}